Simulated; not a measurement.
{"formula": "Y2CuTiS5", "space_group": "Cmc2_1", "property": "orbital make-up of the electronic states", "method": {"name": "r²SCAN, with Löwdin's projections of the states", "program": "our DFT code", "known_error": "In our tests on 61 crystals, our DFT code and VASP agreed within 0.05 eV on a centre and 1 point on a share nine times in ten, but another choice of orbitals often changes a share by 10 to 60% of itself, and typically moves a centre by 0.1 eV, or by 0.3 for an early metal's d and 0.7 for a metal's p."}, "notes": ["Our DFT code projects the states on free atoms' orbitals, made orthogonal by Löwdin's method, and our own script averages over energy, so counts and shares are approximate.", "A shell's centre is the mean energy of the middle 80% of its filled states, over all its element's atoms, and its marks are the means around their 10% and 90% points. Its count includes its share of the bonds, so a formally empty shell has one too.", "The shares of the highest filled and the lowest empty state are means over any states that are degenerate with them. Those within 0.3 eV can differ, since a flatter band nearby can outweigh that state.", "The rest of the states lies in shells that aren't named, such as most elements' outer s, or in no orbital, as between the atoms. Most metals' empty p shells aren't projected on, so their neighbours' counts and shares take in part of that weight.", "The d shell of Y is wide enough to take in part of the neighbours' states, so its weight in the filled states can be too high.", "The remaining notes are on the crystal's structure and ground state.", "r²SCAN can choose the wrong magnetic order, or give one to a crystal that really has none."], "caution": "The crystal's structure or ground state is in some doubt; see the notes after the results.", "structure": {"cell": {"a": 3.751, "b": 16.056, "c": 11.198}, "sites": [["Y", "4a", 0, 0.1131, 0], ["Y", "4a", 0, 0.1287, 0.3832], ["Cu", "4a", 0, 0.4352, 0.2418], ["Ti", "4a", 0, 0.1915, 0.6773], ["S", "4a", 0, 0.0488, 0.6343], ["S", "4a", 0, 0.2879, 0.0249], ["S", "4a", 0, 0.3064, 0.3327], ["S", "4a", 0, 0.3513, 0.6861], ["S", "4a", 0, 0.4967, 0.9155]], "relaxed_in": "r²SCAN", "starting_structure": "a calculated one from the Alexandria database"}, "values": {"filled_shells": {"Y 4d": {"electrons_per_atom": 1.8, "centre_eV": null, "lower_mark_eV": null, "upper_mark_eV": -2.0}, "Cu 3d": {"electrons_per_atom": 9.6, "centre_eV": -2.9, "lower_mark_eV": -4.8, "upper_mark_eV": -1.4}, "Ti 3d": {"electrons_per_atom": 2.7, "centre_eV": -2.67, "lower_mark_eV": -7.4, "upper_mark_eV": -0.1}, "S 3p": {"electrons_per_atom": 4.8, "centre_eV": -4.02, "lower_mark_eV": -5.9, "upper_mark_eV": -1.8}}, "shares_within_0.3_eV_of_the_valence_band_top_percent": {"Ti 3d": 71, "S 3p": 16, "Y 4d": 5, "Cu 3d": 4, "the rest": 3}, "shares_within_0.3_eV_of_the_conduction_band_bottom_percent": {"Ti 3d": 62, "Y 4d": 15, "S 3p": 14, "Cu 3d": 3, "the rest": 6}, "shares_of_the_highest_filled_state_percent": {"Ti 3d": 79, "S 3p": 13, "Y 4d": 4, "Cu 3d": 1, "the rest": 2}, "shares_of_the_lowest_empty_state_percent": {"Ti 3d": 52, "Y 4d": 24, "S 3p": 14, "Cu 3d": 3, "the rest": 7}}, "ground_state": {"method": "r²SCAN", "program": "our DFT code", "energy_above_hull_meV_per_atom": 67, "magnetic_order": "antiferromagnetic"}, "notes_on_the_results": {"notes": ["Part of Y 4d lies far down, among the s bands, which pull its lower mark down to −13.3 eV, and can pull its centre too, which comes out at −5.04 eV, so neither is given as a value.", "Energies are from the valence-band top, and states are counted down to −12 eV, or −17 for Y 4d, Ti 3d and S 3p. A shell may have gaps between its marks, so its centre is a mean and needn't be a level. Weight in a distant band can pull a mark far out, and the centre too.", "The remaining notes are on the crystal's structure and ground state.", "Without a U, the gap in r²SCAN of a compound with moments on an open d shell can be several times too narrow."]}, "run_times": {"this_property": ["Our DFT code, r²SCAN single point with density of states (36 atoms, 48 k-points, 280-point k-mesh for the density of states, spin-polarised): 6.3 min on 16 vCPUs (AMD EPYC)."]}}